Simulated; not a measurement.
{"formula": "SrRu2O6", "space_group": "P-31m", "property": "quasiparticle band gap", "method": {"name": "G₀W₀ from r²SCAN, without phonons or spin–orbit coupling", "program": "VASP 6.6.1", "known_error": "We have no test on such magnets, and in our tests on 16 magnetic insulators of 3d metals, G₀W₀ from r²SCAN missed the measured gap, mostly an optical one, by 0.35 eV on average and by 1.1 at worst, and was usually too narrow."}, "notes": ["Whether the gap is direct is judged in the zone of the magnetic cell, which is twice as large as the crystal's primitive cell and folds its bands.", "Spin–orbit coupling on Ru could move the gap by tenths of an eV or more, either way.", "VASP gives the quasiparticle levels, in the ground state's magnetic order, and our own scripts extrapolate them in k-points and basis and interpolate them between k-points.", "The remaining notes are on the crystal's structure and ground state.", "r²SCAN can choose the wrong magnetic order, or give one to a crystal that really has none."], "caution": "The crystal's structure or ground state is in some doubt; see the notes after the results.", "structure": {"cell": {"a": 5.216, "c": 5.255}, "sites": [["Sr", "1a", 0, 0, 0], ["Ru", "2d", "1/3", "2/3", 0.5], ["O", "6k", 0.379, 0, 0.2999]], "relaxed_in": "r²SCAN", "starting_structure": "a calculated one from the Materials Project"}, "values": {"band_gap_eV": 1.61, "gap_type": "indirect, but nearly direct", "least_direct_gap_eV": 1.75, "numerical_error_eV": 0.17, "band_gap_with_spin_orbit_eV": null, "band_gap_in_r²SCAN_eV": 1.06, "quasiparticle_weight_at_valence_top": 0.69, "quasiparticle_weight_at_conduction_bottom": 0.68}, "measured": ["The measured band gap is about 0.4 eV, the onset of a broad continuum, at 10 K, by resonant inelastic x-ray scattering, on a single crystal, taken here to be of the form with space group P-31m (Suzuki et al., arXiv:1904.01930, 2019).", "A measured gap includes the effects of vibrations and of spin–orbit coupling, which usually narrow it, and an optical one is lower again by the exciton's binding. Where the gap is indirect, a value that isn't said to be direct or indirect may be the lowest direct gap.", "Measured: band gap 0.4 eV (single crystal, 10 K, Ru L3 RIXS)."], "ground_state": {"method": "r²SCAN", "program": "our DFT code", "energy_above_hull_meV_per_atom": 0, "band_gap_eV": 1.07, "magnetic_order": "antiferromagnetic"}, "notes_on_the_results": {"notes": ["By their charge within the atoms' spheres, at the nearest k-points that were calculated, the states at the top are 46% O p and 39% Ru d, and those at the bottom 66% Ru d and 16% O p. In these runs r²SCAN's own gap is 1.06 eV. The electrons' permittivity ε∞, in the RPA on r²SCAN's orbitals, is 6.1 on the finest mesh. The quasiparticles' weights Z are 0.69 at the top and 0.68 at the bottom.", "Convergence: meshes of 8, 12 and 18 k-points, with the screening and the empty bands cut off at 100 eV, put the two edge states 1.62 eV apart. Extrapolating the mesh changes that by +0.02 eV, and extrapolating the basis by −0.04 eV. These steps are numerical, and only their sum is G₀W₀'s gap. The basis's effect was found by G₀W₀ from r²SCAN+U on a coarse mesh, in the chemical cell with parallel spins, with cutoffs of up to 400 eV, and carried to these states by a fit on their orbitals. The gap's numerical error is about ±0.17 eV, mostly from the basis.", "With spin–orbit coupling and the spins along c, the gap is 1.57 eV. The shifts are those of like states in self-consistent r²SCAN+U, at the edges' k-points and others near them in energy. That run has a U of 4 eV, starts from the collinear filling of the d orbitals, and tries no other. These values with the coupling are unsure, since on Ru the coupling may be strong enough to reorder a shell or to bring another level to the gap, which such shifts would miss.", "The remaining notes are on the crystal's structure and ground state.", "The ground state leaves out spin–orbit coupling, which is strong on Ru, and can change or remove the moments, and with them the order and any gap."]}, "run_times": {"this_property": ["Our DFT code, r²SCAN single point with band energies (18 atoms, 196 k-points, bands at 6 k-points, spin-polarised): 8 s on 16 vCPUs (AMD EPYC)."]}}